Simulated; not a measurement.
{"formula": "ScMg5Ga6", "space_group": "Immm", "property": "orbital make-up of the electronic states", "method": {"name": "r²SCAN, with Löwdin's projections of the states", "program": "our DFT code", "known_error": "In our tests on 61 crystals, our DFT code and VASP agreed within 0.05 eV on a centre and 1 point on a share nine times in ten, but another choice of orbitals often changes a share by 10 to 60% of itself, and typically moves a centre by 0.1 eV, or by 0.3 for an early metal's d and 0.7 for a metal's p."}, "notes": ["Our DFT code projects the states on free atoms' orbitals, made orthogonal by Löwdin's method, and our own script averages over energy, so counts and shares are approximate.", "A shell's centre is the mean energy of the middle 80% of its filled states, over all its element's atoms, and its marks are the means around their 10% and 90% points. Its count includes its share of the bonds, so a formally empty shell has one too.", "Energies are from the Fermi level, and states are counted down to −17 eV. A shell may have gaps between its marks, so its centre is a mean and needn't be a level. Weight in a distant band can pull a mark far out, and the centre too.", "Densities of states are of both spins, and are converged to about 5%, except beside narrow peaks and in dips. Those at the Fermi level are averaged over about 0.1 eV, so beside a steep edge they take in its tail.", "The rest of the states lies in shells that aren't named, such as most elements' outer s, or in no orbital, as between the atoms. Most metals' empty p shells aren't projected on, so their neighbours' counts and shares take in part of that weight.", "The d shell of Sc is wide enough to take in part of the neighbours' states, so its weight in the filled states and at the Fermi level can be too high."], "structure": {"cell": {"a": 4.256, "b": 8.035, "c": 12.869}, "sites": [["Sc", "2a", 0, 0, 0], ["Mg", "2d", 0.5, 0, 0.5], ["Mg", "4i", 0, 0, 0.3342], ["Mg", "4j", 0.5, 0, 0.1715], ["Ga", "4h", 0, 0.2553, 0.5], ["Ga", "8l", 0, 0.2467, 0.167]], "relaxed_in": "r²SCAN", "starting_structure": "a calculated one from the Alexandria database"}, "values": {"filled_shells": {"Sc 3d": {"electrons_per_atom": 2.1, "centre_eV": -1.86, "lower_mark_eV": -5.6, "upper_mark_eV": -0.3}, "Ga 4s": {"electrons_per_atom": 1.4, "centre_eV": -6.15, "lower_mark_eV": -9.0, "upper_mark_eV": -1.9}, "Ga 4p": {"electrons_per_atom": 2.7, "centre_eV": -2.99, "lower_mark_eV": -7.1, "upper_mark_eV": -0.6}}, "states_at_the_fermi_level_per_eV_per_atom": 0.34, "mean_states_per_eV_per_atom_in_ranges_from_the_fermi_level": {"−1.5 to 0 eV": 0.38, "−0.3 to 0 eV": 0.36, "0 to 0.3 eV": 0.35, "0 to 1.5 eV": 0.38}, "shares_at_the_fermi_level_percent": {"Ga 4p": 54, "Sc 3d": 20, "Ga 4s": 10, "the rest": 15}, "states_at_the_fermi_level_per_eV_per_atom_of_its_element": {"Sc 3d": 0.82, "Ga 4s": 0.072, "Ga 4p": 0.37}}, "ground_state": {"method": "r²SCAN", "program": "our DFT code", "energy_above_hull_meV_per_atom": 57, "magnetic_order": "none"}, "notes_on_the_results": {"notes": ["Within 1.5 eV of the Fermi level the density of states, per eV and atom and averaged over about 0.1 eV, is highest (0.46) at the upper end of that range. Within 1.5 eV of the Fermi level it is lowest (0.34) at +0.10 eV."]}, "run_times": {"this_property": ["Our DFT code, r²SCAN single point with density of states (12 atoms, 9×9×9 k-mesh, 16×16×16 k-mesh for the density of states): 77 s on 16 vCPUs (AMD EPYC)."]}}